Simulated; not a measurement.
{"series": "A radical breaks one of a surface atom's bonds (the surface: Si(100)-(2×1), with one Br on each dimer atom; the site: 1; the bond: to *SiBr (a dimer bond); the atom's end groups: Br; the atom's bonds to the solid: 3; the atom that the radical attacks: the reacting one)", "what_changes": "the etchant", "about": "These values are gathered from the members' own records, and the series may have further members that aren't given here. A pair of members is compared in the methods that have both. The methods disagree on it if two put it in opposite orders, each by more than any stated margin, and it's otherwise too close to tell if one is within that margin. Signs are counted likewise. A percentage is null where the mean size is within the margin. Agreement between methods doesn't show that they're right.", "quantities": [{"quantity": "the adsorption energy, in eV", "methods_and_checks": [{"for": ["Br", "Cl"], "about": "Plane-wave PAW DFT on slabs in the DFT code, with no zero-point terms. A learned potential proposed the structures, r²SCAN+rVV10 converged them, and any other method is a single point on those. For five abstractions of H from silanes and germane by H or Br atoms in the gas, whose measured activation energies are 0.03 to 0.22 eV, r²SCAN+rVV10 and HSE06-D3(BJ) gave no barrier, and CCSD(T) on r²SCAN+rVV10's paths was 67% too low, so all missed our mark. The highest step of one atom's removal didn't predict the measured activation energies of eight whole etches of Si and SiO₂, and missed our mark. Three of those, all by halogens or their atoms, had a stage for which no path to a stable product was found, and the other five were off by 0.8 eV on average (about 80%). RPBE has no dispersion term, so can put a state that dispersion binds, as it does a large adsorbed molecule, far too high. The methods' agreement is therefore also counted without it. A value “on a cluster” is a hybrid's on the slab, corrected to the named method on a cluster that is cut from it, and so isn't independent of that hybrid's."}, {"for": ["F", "H"], "about": "Plane-wave PAW DFT on slabs in the DFT code, with no zero-point terms. A learned potential proposed the structures, r²SCAN+rVV10 converged them, and any other method is a single point on those. For five abstractions of H from silanes and germane by H or Br atoms in the gas, whose measured activation energies are 0.03 to 0.22 eV, r²SCAN+rVV10 and HSE06-D3(BJ) gave no barrier, and CCSD(T) on r²SCAN+rVV10's paths was 67% too low, so all missed our mark. The highest step of one atom's removal didn't predict the measured activation energies of eight whole etches of Si and SiO₂, and missed our mark. Three of those, all by halogens or their atoms, had a stage for which no path to a stable product was found, and the other five were off by 0.8 eV on average (about 80%). RPBE has no dispersion term, so can put a state that dispersion binds, as it does a large adsorbed molecule, far too high. The methods' agreement is therefore also counted without it."}], "members": [{"member": "Br", "note": "Its own record lists a doubt.", "r²SCAN+rVV10": -0.37, "HSE06-D3(BJ)": -0.3, "rev-vdW-DF2": -0.46, "RPBE": -0.12, "ωB97M-V on a cluster": -0.25}, {"member": "Cl", "note": "Its own record lists a doubt.", "r²SCAN+rVV10": -0.47, "HSE06-D3(BJ)": -0.4, "rev-vdW-DF2": -0.6, "RPBE": -0.29, "ωB97M-V on a cluster": -0.25}, {"member": "F", "note": "Its own record lists a doubt. One of its states has partly filled levels, and so no true spin state.", "r²SCAN+rVV10": -0.84, "HSE06-D3(BJ)": -0.57, "rev-vdW-DF2": -1.23, "RPBE": -0.87}, {"member": "H", "note": "Its own record lists a doubt. One of its states has partly filled levels, and so no true spin state.", "r²SCAN+rVV10": -0.09, "HSE06-D3(BJ)": -0.03, "rev-vdW-DF2": -0.08, "RPBE": 0.09}], "agreement": {"margin": 0.03, "all methods but RPBE and ωB97M-V on a cluster": {"on_each_member's_sign": {"agree": 3, "disagree": 0, "too_close_to_tell": 1}, "on_each_pair's_order": {"agree": 6, "disagree": 0}}, "all methods": {"on_each_member's_sign": {"agree": 3, "disagree": 1}, "on_each_pair's_order": {"agree": 5, "disagree": 0, "too_close_to_tell": 1}}, "HSE06-D3(BJ) against r²SCAN+rVV10": {"on_each_member's_sign": {"agree": 3, "disagree": 0, "too_close_to_tell": 1}, "on_each_pair's_order": {"agree": 6, "disagree": 0}, "mean_difference": 0.117, "mean_absolute_difference_as_percent_of_the_mean_size": 26.6, "mean_absolute_difference_in_changes_between_members_as_percent_of_their_mean_size": 26.8}, "rev-vdW-DF2 against r²SCAN+rVV10": {"on_each_member's_sign": {"agree": 4, "disagree": 0}, "on_each_pair's_order": {"agree": 6, "disagree": 0}, "mean_difference": -0.15, "mean_absolute_difference_as_percent_of_the_mean_size": 35.0, "mean_absolute_difference_in_changes_between_members_as_percent_of_their_mean_size": 52.8}, "RPBE against r²SCAN+rVV10": {"on_each_member's_sign": {"agree": 3, "disagree": 1}, "on_each_pair's_order": {"agree": 6, "disagree": 0}, "mean_difference": 0.145, "mean_absolute_difference_as_percent_of_the_mean_size": 36.2, "mean_absolute_difference_in_changes_between_members_as_percent_of_their_mean_size": 35.7}, "ωB97M-V on a cluster against r²SCAN+rVV10": {"on_each_member's_sign": {"agree": 2, "disagree": 0}, "on_each_pair's_order": {"agree": 0, "disagree": 0, "too_close_to_tell": 1}, "mean_difference": 0.17, "mean_absolute_difference_as_percent_of_the_mean_size": 40.5, "mean_absolute_difference_in_changes_between_members_as_percent_of_their_mean_size": 100.0}}}, {"quantity": "the reaction energy, in eV", "methods_and_checks": [{"for": ["Br", "Cl"], "about": "Plane-wave PAW DFT on slabs in the DFT code, with no zero-point terms. A learned potential proposed the structures, r²SCAN+rVV10 converged them, and any other method is a single point on those. For five abstractions of H from silanes and germane by H or Br atoms in the gas, whose measured activation energies are 0.03 to 0.22 eV, r²SCAN+rVV10 and HSE06-D3(BJ) gave no barrier, and CCSD(T) on r²SCAN+rVV10's paths was 67% too low, so all missed our mark. The highest step of one atom's removal didn't predict the measured activation energies of eight whole etches of Si and SiO₂, and missed our mark. Three of those, all by halogens or their atoms, had a stage for which no path to a stable product was found, and the other five were off by 0.8 eV on average (about 80%). RPBE has no dispersion term, so can put a state that dispersion binds, as it does a large adsorbed molecule, far too high. The methods' agreement is therefore also counted without it. A value “on a cluster” is a hybrid's on the slab, corrected to the named method on a cluster that is cut from it, and so isn't independent of that hybrid's."}, {"for": ["F", "H"], "about": "Plane-wave PAW DFT on slabs in the DFT code, with no zero-point terms. A learned potential proposed the structures, r²SCAN+rVV10 converged them, and any other method is a single point on those. For five abstractions of H from silanes and germane by H or Br atoms in the gas, whose measured activation energies are 0.03 to 0.22 eV, r²SCAN+rVV10 and HSE06-D3(BJ) gave no barrier, and CCSD(T) on r²SCAN+rVV10's paths was 67% too low, so all missed our mark. The highest step of one atom's removal didn't predict the measured activation energies of eight whole etches of Si and SiO₂, and missed our mark. Three of those, all by halogens or their atoms, had a stage for which no path to a stable product was found, and the other five were off by 0.8 eV on average (about 80%). RPBE has no dispersion term, so can put a state that dispersion binds, as it does a large adsorbed molecule, far too high. The methods' agreement is therefore also counted without it."}], "members": [{"member": "Br", "note": "Its path reached no stable product."}, {"member": "Cl", "note": "Its own record lists a doubt. It's to the lowest product found. The path's own is -1.10 eV in r²SCAN+rVV10.", "r²SCAN+rVV10": -1.26, "HSE06-D3(BJ)": -1.27, "rev-vdW-DF2": -1.28, "RPBE": -0.43, "ωB97M-V on a cluster": -1.23}, {"member": "F", "note": "Its own record lists a doubt. One of its states has partly filled levels, and so no true spin state. It's to the lowest product found. The path's own is -3.22 eV in r²SCAN+rVV10.", "r²SCAN+rVV10": -3.66, "HSE06-D3(BJ)": -3.44, "rev-vdW-DF2": -3.75, "RPBE": -3.08}, {"member": "H", "note": "Its own record lists a doubt. One of its states has partly filled levels, and so no true spin state. It's to the lowest product found. The first search's product gives -0.89 eV in r²SCAN+rVV10.", "r²SCAN+rVV10": -1.24, "HSE06-D3(BJ)": -1.18, "rev-vdW-DF2": -1.31, "RPBE": -0.93}], "agreement": {"margin": 0.03, "all methods but RPBE and ωB97M-V on a cluster": {"on_each_member's_sign": {"agree": 3, "disagree": 0}, "on_each_pair's_order": {"agree": 2, "disagree": 0, "too_close_to_tell": 1}}, "all methods": {"on_each_member's_sign": {"agree": 3, "disagree": 0}, "on_each_pair's_order": {"agree": 2, "disagree": 1}}, "HSE06-D3(BJ) against r²SCAN+rVV10": {"on_each_member's_sign": {"agree": 3, "disagree": 0}, "on_each_pair's_order": {"agree": 2, "disagree": 0, "too_close_to_tell": 1}, "mean_difference": 0.09, "mean_absolute_difference_as_percent_of_the_mean_size": 4.7, "mean_absolute_difference_in_changes_between_members_as_percent_of_their_mean_size": 9.5}, "rev-vdW-DF2 against r²SCAN+rVV10": {"on_each_member's_sign": {"agree": 3, "disagree": 0}, "on_each_pair's_order": {"agree": 2, "disagree": 0, "too_close_to_tell": 1}, "mean_difference": -0.06, "mean_absolute_difference_as_percent_of_the_mean_size": 2.9, "mean_absolute_difference_in_changes_between_members_as_percent_of_their_mean_size": 2.9}, "RPBE against r²SCAN+rVV10": {"on_each_member's_sign": {"agree": 3, "disagree": 0}, "on_each_pair's_order": {"agree": 2, "disagree": 0, "too_close_to_tell": 1}, "mean_difference": 0.573, "mean_absolute_difference_as_percent_of_the_mean_size": 27.9, "mean_absolute_difference_in_changes_between_members_as_percent_of_their_mean_size": 21.5}}}]}